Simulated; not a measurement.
{"formula": "Hf8Rh2O", "space_group": "C2/m", "property": "orbital make-up of the electronic states", "method": {"name": "r²SCAN, with Löwdin's projections of the states", "program": "our DFT code", "known_error": "In our tests on 61 crystals, our DFT code and VASP agreed within 0.05 eV on a centre and 1 point on a share nine times in ten, but another choice of orbitals often changes a share by 10 to 60% of itself, and typically moves a centre by 0.1 eV, or by 0.3 for an early metal's d and 0.7 for a metal's p."}, "notes": ["Our DFT code projects the states on free atoms' orbitals, made orthogonal by Löwdin's method, and our own script averages over energy, so counts and shares are approximate.", "A shell's centre is the mean energy of the middle 80% of its filled states, over all its element's atoms, and its marks are the means around their 10% and 90% points. Its count includes its share of the bonds, so a formally empty shell has one too.", "What a shell has below the lowest energy that is counted, as in the 2s bands of N, O and F, is left out, so its count can be short.", "Energies are from the Fermi level, and states are counted down to −12 eV. A shell may have gaps between its marks, so its centre is a mean and needn't be a level. Weight in a distant band can pull a mark far out, and the centre too.", "Densities of states are of both spins, and are converged to about 5%, except beside narrow peaks and in dips. Those at the Fermi level are averaged over about 0.1 eV, so beside a steep edge they take in its tail.", "The rest of the states lies in shells that aren't named, such as most elements' outer s, or in no orbital, as between the atoms. Most metals' empty p shells aren't projected on, so their neighbours' counts and shares take in part of that weight.", "These states are calculated without spin–orbit coupling, which would split Hf 5d."], "values": {"filled_shells": {"Hf 5d": {"electrons_per_atom": 2.9, "centre_eV": -1.9, "lower_mark_eV": -4.6, "upper_mark_eV": -0.4}, "Rh 4d": {"electrons_per_atom": 8.3, "centre_eV": -3.34, "lower_mark_eV": -4.3, "upper_mark_eV": -1.7}, "O 2p": {"electrons_per_atom": 4.8, "centre_eV": -7.25, "lower_mark_eV": -7.8, "upper_mark_eV": -5.1}}, "states_at_the_fermi_level_per_eV_per_atom": 0.82, "mean_states_per_eV_per_atom_in_ranges_from_the_fermi_level": {"−1.5 to 0 eV": 0.85, "−0.3 to 0 eV": 0.78, "0 to 0.3 eV": 0.65, "0 to 1.5 eV": 0.65}, "shares_at_the_fermi_level_percent": {"Hf 5d": 75, "Rh 4d": 9, "O 2p": 1, "the rest": 16}, "states_at_the_fermi_level_per_eV_per_atom_of_its_element": {"Hf 5d": 0.84, "Rh 4d": 0.38, "O 2p": 0.055}}, "structure": {"cell": {"a": 16.258, "b": 3.273, "c": 7.856, "beta": 98.63}, "sites": [["Hf", "4i", 0.0897, 0, 0.5382], ["Hf", "4i", 0.1455, 0, 0.0027], ["Hf", "4i", 0.2963, 0, 0.6578], ["Hf", "4i", 0.483, 0, 0.7942], ["Rh", "4i", 0.3149, 0, 0.2328], ["O", "2a", 0, 0, 0]], "relaxed_in": "r²SCAN", "starting_structure": "a calculated one from the Alexandria database"}, "ground_state": {"method": "r²SCAN", "program": "our DFT code", "energy_above_hull_meV_per_atom": 51, "magnetic_order": "none"}, "notes_on_the_results": {"notes": ["Within 1.5 eV of the Fermi level the density of states, per eV and atom and averaged over about 0.1 eV, is highest (1.12) at −0.65 eV. Within 1.5 eV of the Fermi level it is lowest (0.45) at +0.30 eV."]}, "run_times": {"this_property": ["Our DFT code, r²SCAN single point with density of states (11 atoms, 605 k-points, 3,600-point k-mesh for the density of states): 5.8 min on 16 vCPUs (Intel Xeon)."]}}